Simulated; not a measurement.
{"series": "on hydroxylated monoclinic ZrO₂(-111), with 2.3 terminal OH, 2.3 bridging OH and 2.3 H₂O per nm²: TiL₄ binds at O–H and loses L as HL", "what_changes": "the ligand L", "about": "These values are gathered from the members' own records, and the series may have further members that aren't given here. A pair of members is compared in the methods that have both. The methods disagree on it if two put it in opposite orders, each by more than any stated margin, and it's otherwise too close to tell if one is within that margin. Signs are counted likewise. A percentage is null where the mean size is within the margin. Agreement between methods doesn't show that they're right.", "quantities": [{"quantity": "the barrier from the lowest earlier minimum on the surface to the saddle, in eV", "methods_and_checks": ["Plane-wave PAW DFT on slabs in the DFT code, with no zero-point terms. A learned potential proposed the structures, r²SCAN+rVV10 converged them, and any other method is a single point on those. This sort of step missed our check against measurements. Against 4 measured apparent activation energies, of silanes with silica's OH and of water with Al–CH₃, with zero-point terms added, r²SCAN+rVV10 was off by 0.27 eV on average (31% of their mean size), and too low in 2. On the same structures the error was 0.26 eV (30%) in HSE06-D3(BJ), 0.28 eV (33%) in rev-vdW-DF2, 0.48 eV (56%) in RPBE. Of 5 differences over 0.3 eV between those cases, r²SCAN+rVV10 had the right sign in 3, and was off by 0.45 eV (55%) on average. One reference was measured in supercritical CO₂, and one is our slope through two measured rates. No barrier of a metal precursor, or on a nitride, was checked. As a rough test of energies, one molecule's ligand exchanges in r²SCAN+rVV10 released this share of a whole cycle's measured heat, which includes the film's condensation: 72% for Al₂O₃. RPBE has no dispersion term, so can put a state that dispersion binds, as it does a large adsorbed molecule, far too high. The methods' agreement is therefore also counted without it."], "members": [{"member": "NMe₂", "note": "Its own record lists a doubt.", "r²SCAN+rVV10": 0.19, "HSE06-D3(BJ)": 0.23, "rev-vdW-DF2": 0.15, "RPBE": 0.16, "ωB97M-V": 0.24}, {"member": "OiPr", "note": "Its own record lists a doubt. Its largest rise ends at a product far above its lowest.", "r²SCAN+rVV10": 0.48, "HSE06-D3(BJ)": 0.51, "rev-vdW-DF2": 0.41, "RPBE": 0.4, "ωB97M-V": 0.61}], "agreement": {"margin": 0.03, "all methods but RPBE": {"on_each_member's_sign": {"agree": 2, "disagree": 0}, "on_each_pair's_order": {"agree": 1, "disagree": 0}}, "all methods": {"on_each_member's_sign": {"agree": 2, "disagree": 0}, "on_each_pair's_order": {"agree": 1, "disagree": 0}}, "HSE06-D3(BJ) against r²SCAN+rVV10": {"on_each_member's_sign": {"agree": 2, "disagree": 0}, "on_each_pair's_order": {"agree": 1, "disagree": 0}, "mean_difference": 0.035, "mean_absolute_difference_as_percent_of_the_mean_size": 10.4, "mean_absolute_difference_in_changes_between_members_as_percent_of_their_mean_size": 3.4}, "rev-vdW-DF2 against r²SCAN+rVV10": {"on_each_member's_sign": {"agree": 2, "disagree": 0}, "on_each_pair's_order": {"agree": 1, "disagree": 0}, "mean_difference": -0.055, "mean_absolute_difference_as_percent_of_the_mean_size": 16.4, "mean_absolute_difference_in_changes_between_members_as_percent_of_their_mean_size": 10.3}, "ωB97M-V against r²SCAN+rVV10": {"on_each_member's_sign": {"agree": 2, "disagree": 0}, "on_each_pair's_order": {"agree": 1, "disagree": 0}, "mean_difference": 0.09, "mean_absolute_difference_as_percent_of_the_mean_size": 26.9, "mean_absolute_difference_in_changes_between_members_as_percent_of_their_mean_size": 27.6}, "RPBE against r²SCAN+rVV10": {"on_each_member's_sign": {"agree": 2, "disagree": 0}, "on_each_pair's_order": {"agree": 1, "disagree": 0}, "mean_difference": -0.055, "mean_absolute_difference_as_percent_of_the_mean_size": 16.4, "mean_absolute_difference_in_changes_between_members_as_percent_of_their_mean_size": 17.2}}}, {"quantity": "the largest rise on the whole way from the reactants to the products, any desorption included, in eV", "methods_and_checks": ["Plane-wave PAW DFT on slabs in the DFT code, with no zero-point terms. A learned potential proposed the structures, r²SCAN+rVV10 converged them, and any other method is a single point on those. This sort of step missed our check against measurements. Against 4 measured apparent activation energies, of silanes with silica's OH and of water with Al–CH₃, with zero-point terms added, r²SCAN+rVV10 was off by 0.27 eV on average (31% of their mean size), and too low in 2. On the same structures the error was 0.26 eV (30%) in HSE06-D3(BJ), 0.28 eV (33%) in rev-vdW-DF2, 0.48 eV (56%) in RPBE. Of 5 differences over 0.3 eV between those cases, r²SCAN+rVV10 had the right sign in 3, and was off by 0.45 eV (55%) on average. One reference was measured in supercritical CO₂, and one is our slope through two measured rates. No barrier of a metal precursor, or on a nitride, was checked. As a rough test of energies, one molecule's ligand exchanges in r²SCAN+rVV10 released this share of a whole cycle's measured heat, which includes the film's condensation: 72% for Al₂O₃. RPBE has no dispersion term, so can put a state that dispersion binds, as it does a large adsorbed molecule, far too high. The methods' agreement is therefore also counted without it."], "members": [{"member": "NMe₂", "note": "Its own record lists a doubt.", "r²SCAN+rVV10": 0.19, "HSE06-D3(BJ)": 0.23, "rev-vdW-DF2": 0.15, "RPBE": 0.85, "ωB97M-V": 0.24}, {"member": "OiPr", "note": "Its own record lists a doubt. Its largest rise ends at a product far above its lowest.", "r²SCAN+rVV10": 1.72, "HSE06-D3(BJ)": 1.54, "rev-vdW-DF2": 1.45, "RPBE": 1.65, "ωB97M-V": 1.82}], "agreement": {"margin": 0.03, "all methods but RPBE": {"on_each_member's_sign": {"agree": 2, "disagree": 0}, "on_each_pair's_order": {"agree": 1, "disagree": 0}}, "all methods": {"on_each_member's_sign": {"agree": 2, "disagree": 0}, "on_each_pair's_order": {"agree": 1, "disagree": 0}}, "HSE06-D3(BJ) against r²SCAN+rVV10": {"on_each_member's_sign": {"agree": 2, "disagree": 0}, "on_each_pair's_order": {"agree": 1, "disagree": 0}, "mean_difference": -0.07, "mean_absolute_difference_as_percent_of_the_mean_size": 11.5, "mean_absolute_difference_in_changes_between_members_as_percent_of_their_mean_size": 14.4}, "rev-vdW-DF2 against r²SCAN+rVV10": {"on_each_member's_sign": {"agree": 2, "disagree": 0}, "on_each_pair's_order": {"agree": 1, "disagree": 0}, "mean_difference": -0.155, "mean_absolute_difference_as_percent_of_the_mean_size": 16.2, "mean_absolute_difference_in_changes_between_members_as_percent_of_their_mean_size": 15.0}, "ωB97M-V against r²SCAN+rVV10": {"on_each_member's_sign": {"agree": 2, "disagree": 0}, "on_each_pair's_order": {"agree": 1, "disagree": 0}, "mean_difference": 0.075, "mean_absolute_difference_as_percent_of_the_mean_size": 7.9, "mean_absolute_difference_in_changes_between_members_as_percent_of_their_mean_size": 3.3}, "RPBE against r²SCAN+rVV10": {"on_each_member's_sign": {"agree": 2, "disagree": 0}, "on_each_pair's_order": {"agree": 1, "disagree": 0}, "mean_difference": 0.295, "mean_absolute_difference_as_percent_of_the_mean_size": 38.2, "mean_absolute_difference_in_changes_between_members_as_percent_of_their_mean_size": 47.7}}}, {"quantity": "the saddle's energy from the gas, in eV", "methods_and_checks": ["Plane-wave PAW DFT on slabs in the DFT code, with no zero-point terms. A learned potential proposed the structures, r²SCAN+rVV10 converged them, and any other method is a single point on those. This sort of step missed our check against measurements. Against 4 measured apparent activation energies, of silanes with silica's OH and of water with Al–CH₃, with zero-point terms added, r²SCAN+rVV10 was off by 0.27 eV on average (31% of their mean size), and too low in 2. On the same structures the error was 0.26 eV (30%) in HSE06-D3(BJ), 0.28 eV (33%) in rev-vdW-DF2, 0.48 eV (56%) in RPBE. Of 5 differences over 0.3 eV between those cases, r²SCAN+rVV10 had the right sign in 3, and was off by 0.45 eV (55%) on average. One reference was measured in supercritical CO₂, and one is our slope through two measured rates. No barrier of a metal precursor, or on a nitride, was checked. As a rough test of energies, one molecule's ligand exchanges in r²SCAN+rVV10 released this share of a whole cycle's measured heat, which includes the film's condensation: 72% for Al₂O₃. RPBE has no dispersion term, so can put a state that dispersion binds, as it does a large adsorbed molecule, far too high. The methods' agreement is therefore also counted without it."], "members": [{"member": "NMe₂", "note": "Its own record lists a doubt.", "r²SCAN+rVV10": -0.82, "HSE06-D3(BJ)": -0.92, "rev-vdW-DF2": -0.67, "RPBE": 0.58, "ωB97M-V": -0.76}, {"member": "OiPr", "note": "Its own record lists a doubt. Its largest rise ends at a product far above its lowest.", "r²SCAN+rVV10": -2.17, "HSE06-D3(BJ)": -2.21, "rev-vdW-DF2": -1.62, "RPBE": 1.65, "ωB97M-V": -2.14}], "agreement": {"margin": 0.03, "all methods but RPBE": {"on_each_member's_sign": {"agree": 2, "disagree": 0}, "on_each_pair's_order": {"agree": 1, "disagree": 0}}, "all methods": {"on_each_member's_sign": {"agree": 0, "disagree": 2}, "on_each_pair's_order": {"agree": 0, "disagree": 1}}, "HSE06-D3(BJ) against r²SCAN+rVV10": {"on_each_member's_sign": {"agree": 2, "disagree": 0}, "on_each_pair's_order": {"agree": 1, "disagree": 0}, "mean_difference": -0.07, "mean_absolute_difference_as_percent_of_the_mean_size": 4.7, "mean_absolute_difference_in_changes_between_members_as_percent_of_their_mean_size": 4.4}, "rev-vdW-DF2 against r²SCAN+rVV10": {"on_each_member's_sign": {"agree": 2, "disagree": 0}, "on_each_pair's_order": {"agree": 1, "disagree": 0}, "mean_difference": 0.35, "mean_absolute_difference_as_percent_of_the_mean_size": 23.4, "mean_absolute_difference_in_changes_between_members_as_percent_of_their_mean_size": 29.6}, "ωB97M-V against r²SCAN+rVV10": {"on_each_member's_sign": {"agree": 2, "disagree": 0}, "on_each_pair's_order": {"agree": 1, "disagree": 0}, "mean_difference": 0.045, "mean_absolute_difference_as_percent_of_the_mean_size": 3.0, "mean_absolute_difference_in_changes_between_members_as_percent_of_their_mean_size": 2.2}, "RPBE against r²SCAN+rVV10": {"on_each_member's_sign": {"agree": 0, "disagree": 2}, "on_each_pair's_order": {"agree": 0, "disagree": 1}, "mean_difference": 2.61, "mean_absolute_difference_as_percent_of_the_mean_size": 174.6, "mean_absolute_difference_in_changes_between_members_as_percent_of_their_mean_size": 179.3}}}, {"quantity": "the adsorption energy, in eV", "methods_and_checks": ["Plane-wave PAW DFT on slabs in the DFT code, with no zero-point terms. A learned potential proposed the structures, r²SCAN+rVV10 converged them, and any other method is a single point on those. This sort of step missed our check against measurements. Against 4 measured apparent activation energies, of silanes with silica's OH and of water with Al–CH₃, with zero-point terms added, r²SCAN+rVV10 was off by 0.27 eV on average (31% of their mean size), and too low in 2. On the same structures the error was 0.26 eV (30%) in HSE06-D3(BJ), 0.28 eV (33%) in rev-vdW-DF2, 0.48 eV (56%) in RPBE. Of 5 differences over 0.3 eV between those cases, r²SCAN+rVV10 had the right sign in 3, and was off by 0.45 eV (55%) on average. One reference was measured in supercritical CO₂, and one is our slope through two measured rates. No barrier of a metal precursor, or on a nitride, was checked. As a rough test of energies, one molecule's ligand exchanges in r²SCAN+rVV10 released this share of a whole cycle's measured heat, which includes the film's condensation: 72% for Al₂O₃. RPBE has no dispersion term, so can put a state that dispersion binds, as it does a large adsorbed molecule, far too high. The methods' agreement is therefore also counted without it."], "members": [{"member": "NMe₂", "note": "Its own record lists a doubt.", "r²SCAN+rVV10": -1.02, "HSE06-D3(BJ)": -1.15, "rev-vdW-DF2": -0.82, "RPBE": 0.66, "ωB97M-V": -1.0}, {"member": "OiPr", "note": "Its own record lists a doubt. Its largest rise ends at a product far above its lowest.", "r²SCAN+rVV10": -2.65, "HSE06-D3(BJ)": -2.72, "rev-vdW-DF2": -2.02, "RPBE": 1.25, "ωB97M-V": -2.75}], "agreement": {"margin": 0.03, "all methods but RPBE": {"on_each_member's_sign": {"agree": 2, "disagree": 0}, "on_each_pair's_order": {"agree": 1, "disagree": 0}}, "all methods": {"on_each_member's_sign": {"agree": 0, "disagree": 2}, "on_each_pair's_order": {"agree": 0, "disagree": 1}}, "HSE06-D3(BJ) against r²SCAN+rVV10": {"on_each_member's_sign": {"agree": 2, "disagree": 0}, "on_each_pair's_order": {"agree": 1, "disagree": 0}, "mean_difference": -0.1, "mean_absolute_difference_as_percent_of_the_mean_size": 5.4, "mean_absolute_difference_in_changes_between_members_as_percent_of_their_mean_size": 3.7}, "rev-vdW-DF2 against r²SCAN+rVV10": {"on_each_member's_sign": {"agree": 2, "disagree": 0}, "on_each_pair's_order": {"agree": 1, "disagree": 0}, "mean_difference": 0.415, "mean_absolute_difference_as_percent_of_the_mean_size": 22.6, "mean_absolute_difference_in_changes_between_members_as_percent_of_their_mean_size": 26.4}, "ωB97M-V against r²SCAN+rVV10": {"on_each_member's_sign": {"agree": 2, "disagree": 0}, "on_each_pair's_order": {"agree": 1, "disagree": 0}, "mean_difference": -0.04, "mean_absolute_difference_as_percent_of_the_mean_size": 3.3, "mean_absolute_difference_in_changes_between_members_as_percent_of_their_mean_size": 7.4}, "RPBE against r²SCAN+rVV10": {"on_each_member's_sign": {"agree": 0, "disagree": 2}, "on_each_pair's_order": {"agree": 0, "disagree": 1}, "mean_difference": 2.79, "mean_absolute_difference_as_percent_of_the_mean_size": 152.0, "mean_absolute_difference_in_changes_between_members_as_percent_of_their_mean_size": 136.2}}}, {"quantity": "the reaction energy, in eV", "methods_and_checks": ["Plane-wave PAW DFT on slabs in the DFT code, with no zero-point terms. A learned potential proposed the structures, r²SCAN+rVV10 converged them, and any other method is a single point on those. This sort of step missed our check against measurements. Against 4 measured apparent activation energies, of silanes with silica's OH and of water with Al–CH₃, with zero-point terms added, r²SCAN+rVV10 was off by 0.27 eV on average (31% of their mean size), and too low in 2. On the same structures the error was 0.26 eV (30%) in HSE06-D3(BJ), 0.28 eV (33%) in rev-vdW-DF2, 0.48 eV (56%) in RPBE. Of 5 differences over 0.3 eV between those cases, r²SCAN+rVV10 had the right sign in 3, and was off by 0.45 eV (55%) on average. One reference was measured in supercritical CO₂, and one is our slope through two measured rates. No barrier of a metal precursor, or on a nitride, was checked. As a rough test of energies, one molecule's ligand exchanges in r²SCAN+rVV10 released this share of a whole cycle's measured heat, which includes the film's condensation: 72% for Al₂O₃. RPBE has no dispersion term, so can put a state that dispersion binds, as it does a large adsorbed molecule, far too high. The methods' agreement is therefore also counted without it."], "members": [{"member": "NMe₂", "note": "Its own record lists a doubt. In RPBE another of its products lies lower.", "r²SCAN+rVV10": -2.22, "HSE06-D3(BJ)": -2.38, "rev-vdW-DF2": -1.76, "RPBE": 0.36, "ωB97M-V": -2.36}, {"member": "OiPr", "note": "Its own record lists a doubt. Its largest rise ends at a product far above its lowest.", "r²SCAN+rVV10": -2.24, "HSE06-D3(BJ)": -2.44, "rev-vdW-DF2": -1.8, "RPBE": 0.21, "ωB97M-V": -2.36}], "agreement": {"margin": 0.03, "all methods but RPBE": {"on_each_member's_sign": {"agree": 2, "disagree": 0}, "on_each_pair's_order": {"agree": 0, "disagree": 0, "too_close_to_tell": 1}}, "all methods": {"on_each_member's_sign": {"agree": 0, "disagree": 2}, "on_each_pair's_order": {"agree": 0, "disagree": 0, "too_close_to_tell": 1}}, "HSE06-D3(BJ) against r²SCAN+rVV10": {"on_each_member's_sign": {"agree": 2, "disagree": 0}, "on_each_pair's_order": {"agree": 0, "disagree": 0, "too_close_to_tell": 1}, "mean_difference": -0.18, "mean_absolute_difference_as_percent_of_the_mean_size": 8.1, "mean_absolute_difference_in_changes_between_members_as_percent_of_their_mean_size": null}, "rev-vdW-DF2 against r²SCAN+rVV10": {"on_each_member's_sign": {"agree": 2, "disagree": 0}, "on_each_pair's_order": {"agree": 0, "disagree": 0, "too_close_to_tell": 1}, "mean_difference": 0.45, "mean_absolute_difference_as_percent_of_the_mean_size": 20.2, "mean_absolute_difference_in_changes_between_members_as_percent_of_their_mean_size": null}, "ωB97M-V against r²SCAN+rVV10": {"on_each_member's_sign": {"agree": 2, "disagree": 0}, "on_each_pair's_order": {"agree": 0, "disagree": 0, "too_close_to_tell": 1}, "mean_difference": -0.13, "mean_absolute_difference_as_percent_of_the_mean_size": 5.8, "mean_absolute_difference_in_changes_between_members_as_percent_of_their_mean_size": null}, "RPBE against r²SCAN+rVV10": {"on_each_member's_sign": {"agree": 0, "disagree": 2}, "on_each_pair's_order": {"agree": 0, "disagree": 0, "too_close_to_tell": 1}, "mean_difference": 2.52, "mean_absolute_difference_as_percent_of_the_mean_size": 112.8, "mean_absolute_difference_in_changes_between_members_as_percent_of_their_mean_size": null}}}]}